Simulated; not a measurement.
{"formula": "Li2Sn(OH)6·2H2O", "space_group": "P2_1/c", "property": "Seebeck coefficient against doping and temperature", "of": {"carriers": "electrons"}, "method": {"name": "Boltzmann equation at a constant relaxation time, on HSE06's bands with spin–orbit coupling, as our own script fitted them to its levels and r²SCAN's", "program": "The DFT code and BoltzTraP2 26.3.1", "known_error": "In our only tests with gaps over 1 eV in r²SCAN, on three oxides and TiCoSb, whose gaps reach 2.2 eV, it fell short of all 14 measured coefficients, typically by a third. Our checks add no k-points between the lines that a note describes, so a value can occasionally be off by several times what they show, above all where many bands cross near an edge, as in a supercell."}, "notes": ["Each mass is that of one parabolic band with as many electrons and the same conductivity or Seebeck coefficient.", "The values without an axis are for grains of all orientations side by side. In so low a symmetry the axes are the conductivity's principal ones, which are found anew at each doping and temperature.", "While one sign of carrier conducts, the coefficient depends on how the relaxation time changes with energy, and not on its length. The second set of values has scattering in proportion to the density of states, which in doped crystals missed measurements by more, nearly always falling short, and sometimes had the wrong sign.", "The highest power factor is sought among the dopings of 10¹⁷ to 10²¹ per cm³ that give the coefficient the carriers' own sign, and leave the Fermi level within 0.5 eV of the gap.", "Doping only moves the Fermi level in the static crystal's bands, which is crude at 10²¹ per cm³. Phonon drag and polarons are left out, and whether the crystal can be so doped or so heated isn't calculated.", "The remaining notes are on the crystal's structure and ground state.", "The gap in r²SCAN+rVV10 is typically 20 to 30% too narrow, by our tests."], "values": {"net_doping_per_cm3": [1e+18, 1e+19, 1e+20, 1e+21], "seebeck_coefficient_microvolt_per_K": {"300 K": [-409, -218, -71, null], "600 K": [-500, -304, -129, null], "900 K": [-554, -356, -172, null]}, "seebeck_coefficient_with_scattering_by_density_of_states_microvolt_per_K": {"300 K": [-364, -177, -47, null], "600 K": [-452, -258, -91, null], "900 K": [-504, -307, -128, null]}, "seebeck_coefficient_by_axis_microvolt_per_K": {"best conducting": {"300 K": [null, null, -72, null], "600 K": [-500, -304, -129, null], "900 K": [-554, -357, -172, null]}, "second": {"300 K": [-409, -218, -71, null], "600 K": [-500, -304, -129, null], "900 K": [-553, -356, -172, null]}, "third": {"300 K": [-409, -218, -72, null], "600 K": [-500, -304, -129, null], "900 K": [-553, -356, -171, null]}}, "conductivity_over_relaxation_time_1e18_per_ohm_m_s": {"300 K": [0.053, 0.53, 5.1, null], "600 K": [0.052, 0.51, 5.0, null], "900 K": [0.05, 0.5, 4.9, null]}, "conductivity_over_relaxation_time_by_axis_1e18_per_ohm_m_s": {"best conducting": {"300 K": [null, null, 5.2, null], "600 K": [0.053, 0.53, 5.1, null], "900 K": [0.051, 0.51, 5.0, null]}, "second": {"300 K": [0.053, 0.53, 5.1, null], "600 K": [0.052, 0.51, 5.0, null], "900 K": [0.05, 0.5, 4.9, null]}, "third": {"300 K": [0.052, 0.52, 5.0, null], "600 K": [0.051, 0.5, 4.9, null], "900 K": [0.049, 0.49, 4.8, null]}}, "fermi_level_above_the_conduction_band_bottom_eV": {"300 K": [-0.06, 0.01, 0.14, null], "600 K": [-0.17, -0.04, 0.13, null], "900 K": [-0.31, -0.12, 0.1, null]}, "conductivity_mass_in_electron_masses": {"300 K": [0.53, 0.53, 0.55, null], "600 K": [0.55, 0.55, 0.56, null], "900 K": [0.56, 0.56, 0.58, null]}, "seebeck_mass_in_electron_masses": {"300 K": [0.52, 0.52, 0.53, null], "600 K": [0.53, 0.53, 0.53, null], "900 K": [0.53, 0.53, 0.54, null]}, "highest_power_factor_over_relaxation_time_1e10_W_per_m_K2_s": {"300 K": 3.0, "600 K": 8.3, "900 K": 15}, "doping_at_that_power_factor_per_cm3": {"300 K": 3e+19, "600 K": 9e+19, "900 K": 2e+20}, "seebeck_coefficient_at_that_power_factor_microvolt_per_K": {"300 K": -132, "600 K": -134, "900 K": -135}, "gap_of_these_bands_eV": 6.33}, "structure": {"cell": {"a": 6.043, "b": 10.284, "c": 5.957, "beta": 117.98}, "sites": [["Li", "4e", 0.3274, 0.0665, 0.655], ["Sn", "2a", 0, 0, 0], ["O", "4e", 0.0896, 0.1165, 0.7721], ["O", "4e", 0.2111, 0.1202, 0.3074], ["O", "4e", 0.3261, 0.6057, 0.6051], ["O", "4e", 0.3497, 0.6281, 0.1792], ["H", "4e", 0.0646, 0.6227, 0.8894], ["H", "4e", 0.1507, 0.2103, 0.2885], ["H", "4e", 0.3014, 0.6972, 0.6328], ["H", "4e", 0.3594, 0.6242, 0.3515], ["H", "4e", 0.477, 0.1314, 0.3036]], "relaxed_in": "r²SCAN+rVV10", "starting_structure": "a measured one from the Crystallography Open Database"}, "ground_state": {"method": "r²SCAN+rVV10", "program": "dft", "energy_above_hull_meV_per_atom": 0, "magnetic_order": "none"}, "notes_on_the_results": {"notes": ["The bands are r²SCAN's, corrected by a fit to HSE06's own levels at 37 k-points. Near the edges the fit misses a point that is left out of it by about 6 meV, on average.", "The bands have a gap of 6.33 eV, against a gap of 5.09 eV in r²SCAN with spin–orbit coupling.", "Within 0.3 eV of their bottom, the conduction bands have minima at Γ (one valley).", "The sums count the calculated bands' states within 1.2 eV of the band edges, with BoltzTraP2's limit on the Fermi function's argument (fd._FD_XMAX) set to 60. For the second set, our script finds the mean squared velocity at each energy in bins of 0.005 meV, on up to eight randomly shifted k-meshes.", "BoltzTraP2 interpolated the bands from 316 k-points that symmetry leaves distinct, and misses further points near the edges by about 1 meV. The crystal's lattice planes lie up to 10.3 Å apart, so each k-point near a band edge was put on a line of 12 across the zone, at right angles to those planes. As a check, the sums were repeated with lines of half as many, and with a Fourier series that is smoother from one line to the next, each time with other random shifts. That changes the given tables of Seebeck coefficients and conductivities by 5% or less, with a coefficient's size taken as at least 86 μV/K and at most 500. Any that it changes by over 5%, or doesn't give, is null, as is an axis's coefficient wherever its conductivity is. So is any mass or power factor that rests on one, or itself changes by over 10%, or whose best doping isn't settled.", "A Seebeck coefficient is also null where the Fermi level would lie over 0.5 eV beyond the gap, which wasn't calculated."]}, "run_times": {"this_property": ["r²SCAN single point (42 atoms, 32 k-points): 16 s on 4 vCPUs (AMD EPYC).", "r²SCAN single point (42 atoms, 132 k-points): 12 s on 16 vCPUs (AMD EPYC).", "r²SCAN single point with band energies, 2 runs (42 atoms, 32 k-points): 8 s (bands at 10 k-points) and 13 s (bands at 85 k-points) on 16 vCPUs (AMD EPYC).", "r²SCAN+SOC single point with band energies, 5 runs (42 atoms, 32 k-points): from 12 s (bands at 16 k-points) to 1.9 min (bands at 82 k-points) on 16 vCPUs, summing to 4.3 min.", "Gaussian-process model of a hybrid's correction to the bands, 3 runs: 1 to 2 s each on 4 vCPUs (AMD EPYC), summing to 5 s.", "HSE06+SOC single point with band energies, 2 runs (42 atoms, 12 k-points, light settings): 3.6 min (bands at 12 k-points) and 4.8 min (bands at 18 k-points) on 16 vCPUs (Intel Xeon).", "r²SCAN+SOC single point with band energies, 3 runs (42 atoms, 32 k-points, bands at 74 k-points): 2.6 to 3.6 min each on 16 vCPUs (Intel Xeon), summing to 9.6 min.", "BoltzTraP2, band interpolation and Boltzmann transport, 3 runs (42 atoms, 20 bands): from 36 s (198 irreducible k-points) to 39 s (316 irreducible k-points) on 4 vCPUs (AMD EPYC), summing to 1.9 min.", "BoltzTraP2, band interpolation and search for valleys (42 atoms, 20 bands, 100 irreducible k-points): 5 s on 4 vCPUs (AMD EPYC).", "Together these used 6.2 vCPU-hours."]}}